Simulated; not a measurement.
{"formula": "MgP", "space_group": "P4_2/mnm", "property": "dielectric response", "method": {"name": "r²SCAN perturbation theory, at 0 K", "program": "dft", "known_error": "In our tests against measurements, in r²SCAN, electronic permittivities of main-group and closed-shell compounds were typically 4% too high (65 crystals), and static ones under 20 were 4% off (85, mostly measured at room temperature)."}, "notes": ["In our tests on crystals that have gaps under 1.5 eV and no Pb or Bi, the electronic permittivity was up to 40% off.", "The indices and the reflectance, at normal incidence, hold well below the gap and above the vibrations, and the polarisability is by Clausius and Mossotti's relation. A single permittivity is a mean over directions, and the single index and the reflectance follow from the mean electronic permittivity. The principal indices are listed lowest first, and the birefringence is their spread.", "Tensors have x along a and y in the plane of a and b, and a Born tensor is that of the atom at its site's listed position, with a row for each direction of the field.", "The listed frequencies are harmonic, at Γ and transverse, with each degenerate set given once. Stability away from Γ wasn't calculated."], "caution": "Some of these results are doubtful; see the notes after them.", "structure": {"cell": {"a": 5.305, "c": 6.412}, "sites": [["Mg", "4d", 0, 0.5, 0.25], ["P", "4f", 0.1488, 0.1488, 0]], "relaxed_in": "r²SCAN", "starting_structure": "a calculated one from the Alexandria database"}, "values": {"static_permittivity": 9.47, "electronic_permittivity": 6.64, "ionic_permittivity": 2.83, "refractive_index": 2.58, "principal_refractive_indices": [2.534, 2.599, 2.599], "birefringence": 0.065, "reflectance_below_the_gap": 0.194, "electronic_polarisability_Å3_per_formula_unit": 7.03, "static_permittivity_tensor": [[9.56, 0, 0], [0, 9.56, 0], [0, 0, 9.3]], "electronic_permittivity_tensor": [[6.75, 0, 0], [0, 6.75, 0], [0, 0, 6.42]], "born_charges_e": [{"site": "Mg", "mean": 1.8, "tensor": [[1.75, 0.17, 0], [-0.17, 1.75, 0], [0, 0, 1.89]]}, {"site": "P", "mean": -1.8, "tensor": [[-1.75, 0.57, 0], [0.57, -1.75, 0], [0, 0, -1.89]]}], "infrared_active_frequencies_cm-1": [153, 283, 315, 324], "permittivity_that_each_adds": [0.23, 0.2, 0.96, 1.43], "other_optical_frequencies_cm-1": [137, 183, 213, 230, 255, 301, 316, 364, 378, 437, 447], "highest_polar_longitudinal_frequency_cm-1": 380}, "ground_state": {"method": "r²SCAN", "program": "dft", "energy_above_hull_meV_per_atom": 76, "magnetic_order": "none"}, "notes_on_the_results": {"notes": ["The k-mesh may be coarse for the vibrations. It wasn't refined further, since a small error in their forces would change the static permittivity by under 4%.", "Of the 2.83 that the ions add to the mean permittivity, 1.43 comes from the vibration at 324 cm⁻¹ (kinetic energy 57% P and 43% Mg), 0.96 from that at 315 cm⁻¹ (56% Mg and 44% P) and 0.23 from that at 153 cm⁻¹ (69% P and 31% Mg). The polar vibrations' mean frequency, weighted by what each adds and taken over inverse squares, is 281 cm⁻¹.", "The lowest optical vibration's kinetic energy is 57% Mg and 43% P, and the highest one's 87% P and 13% Mg.", "The structure's symmetry forbids piezoelectricity.", "The remaining notes are on the crystal's structure and ground state.", "At its size, the gap in r²SCAN is typically 20 to 40% too narrow, by our tests, and can be under half the real one."]}, "run_times": {"this_property": ["r²SCAN DFPT Γ-point phonons, permittivity and Born charges with their ground state (8 atoms, 5×5×5 k-mesh, further k-points of its own for the field's response): 37 s on 16 vCPUs (Intel Xeon)."]}}